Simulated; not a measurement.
{"formula": "LaEuCoH6", "space_group": "F-43m", "property": "Bader charges", "method": {"name": "r²SCAN, with Bader's analysis of the density", "program": "our DFT code", "known_error": "In our tests on over 100 crystals, our DFT code's and VASP's mean charges of an element differed by 0.01 e in the median, and by about 0.3 e at most, in perchlorates, where our DFT code's match a calculation with all the electrons."}, "notes": ["A Bader charge is not an oxidation state: in a salt it's usually smaller, and in an alloy it also counts how the atoms share the space.", "Our own script averages the atoms' charges, and gives any maximum of the density on a bond between two like atoms of a non-metal or metalloid to those atoms.", "Electrons between the atoms, as in an electride, count as an atom's unless the density has a maximum there.", "The remaining notes are on the crystal's structure and ground state.", "r²SCAN can make the volume of a compound of divalent Eu 5% too small.", "r²SCAN can give a metal moments that are too large, or that the real one lacks, and can choose the wrong order.", "r²SCAN puts the magnetic metals Cr, Fe and Co too low in energy beside many of their compounds, so this crystal's energy above the hull may be too high."], "caution": "The crystal's structure or ground state is in some doubt; see the notes after the results.", "structure": {"cell": {"a": 7.292}, "sites": [["La", "4a", 0, 0, 0], ["Eu", "4b", 0.5, 0.5, 0.5], ["Co", "4c", 0.25, 0.25, 0.25], ["H", "24g", 0.0181, 0.25, 0.25]], "relaxed_in": "r²SCAN", "starting_structure": "a calculated one, made by putting other elements into a structure from the Materials Project or the Crystallography Open Database and relaxing it with the learned potential PET-OMat"}, "values": {"mean_charges_e": {"La": 1.68, "Eu": 1.37, "Co": 0.32, "H": -0.56}, "mean_basin_volumes_Å3": {"La": 20.9, "Eu": 18.7, "Co": 11.0, "H": 7.7}}, "ground_state": {"method": "r²SCAN", "program": "our DFT code", "energy_above_hull_meV_per_atom": 7, "magnetic_order": "ferromagnetic"}, "notes_on_the_results": {"notes": ["The remaining notes are on the crystal's structure and ground state.", "r²SCAN puts europium's filled 4f states too high, which often closes a gap, and then makes its magnetic order unreliable. In that functional the crystal's electrons nearly fill whole bands, so the real one may well be a semiconductor."]}, "run_times": {"this_property": ["Our DFT code, r²SCAN single point with Bader charges (9 atoms, 8×8×8 k-mesh, spin-polarised): 26 s on 4 vCPUs (Intel Xeon)."]}}